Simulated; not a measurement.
{"formula": "Er3Cu4Si4", "space_group": "Immm", "property": "shifts of the vibrations at Γ with pressure", "method": {"name": "harmonic modes at Γ, from force constants by perturbation theory in r²SCAN, in cells with 2% less and more volume, with the shape and atoms relaxed", "program": "Our DFT code, with our own scripts for the modes and their slopes", "known_error": "In our only test on a metal, Sb, the slope was nearly twice the measured one, while in 14 insulators without moments, half of 62 measured slopes, all under 10 cm⁻¹ per GPa, were met within 0.4."}, "notes": ["A Grüneisen parameter is −d ln ν/d ln V, and a slope is that times the frequency over the bulk modulus, both at zero pressure and 0 K.", "Under 50 cm⁻¹ neither a Grüneisen parameter nor a slope counts as a value, since a small error in the forces can change them much.", "In our tests, two codes' Grüneisen parameters differed by up to 0.15 for lines above 170 cm⁻¹, and mostly by up to 0.4 for those from 90 to 150, and none under 90 was compared. For a line near 90 cm⁻¹ that pressure softens fast, they were −5.9 and −4.4.", "In our tests on 20 non-magnetic metals in r²SCAN, 1.5 times the k-points along each axis changed the highest line's Grüneisen parameter by 3% or less in 18, and by 10 and 14% in the other two.", "The k-points can move a metal's low modes far: in our tests a denser mesh raised one by half in one metal, and made a large imaginary one real in another.", "Our tests of these vibrations against measurement had no crystal with a partly filled 4f shell in the core.", "The remaining notes are on the crystal's structure and ground state.", "Er is calculated as trivalent, with its 4f electrons held in the core, so their moment and levels are left out. Its PAW file is pslibrary's, regenerated with an added f projector that was set by agreement with VASP."], "caution": "Some of these results are doubtful; see the notes after them.", "values": {"highest_mode_slope_cm-1_per_GPa": 4.3, "highest_mode_gruneisen_parameter": 1.28, "least_gruneisen_parameter_of_modes_from_50_cm-1": 1.28, "modes": [{"frequency_cm-1": 43, "symmetry": "B3g", "allowed_in": "Raman", "gruneisen_parameter": null, "slope_cm-1_per_GPa": null, "kinetic_energy_and_motion": "Cu 55%, Er 36%"}, {"frequency_cm-1": 101, "symmetry": "B2u", "allowed_in": "infrared", "gruneisen_parameter": 1.6, "slope_cm-1_per_GPa": 1.3, "kinetic_energy_and_motion": "Cu 74%, Er 20%"}, {"frequency_cm-1": 102, "symmetry": "B3u", "allowed_in": "infrared", "gruneisen_parameter": 1.7, "slope_cm-1_per_GPa": 1.5, "kinetic_energy_and_motion": "Er 79%, Cu 17%"}, {"frequency_cm-1": 110, "symmetry": "B2g", "allowed_in": "Raman", "gruneisen_parameter": 1.8, "slope_cm-1_per_GPa": 1.6, "kinetic_energy_and_motion": "Cu 80%, Er 15%"}, {"frequency_cm-1": 115, "symmetry": "B1u", "allowed_in": "infrared", "gruneisen_parameter": 1.6, "slope_cm-1_per_GPa": 1.6, "kinetic_energy_and_motion": "Er 93%"}, {"frequency_cm-1": 116, "symmetry": "Ag", "allowed_in": "Raman", "gruneisen_parameter": 2.2, "slope_cm-1_per_GPa": 2.1, "kinetic_energy_and_motion": "Cu 52%, Er 47%"}, {"frequency_cm-1": 116, "symmetry": "B3g", "allowed_in": "Raman", "gruneisen_parameter": 1.6, "slope_cm-1_per_GPa": 1.6, "kinetic_energy_and_motion": "Er 58%, Cu 37%"}, {"frequency_cm-1": 119, "symmetry": "B2u", "allowed_in": "infrared", "gruneisen_parameter": 1.6, "slope_cm-1_per_GPa": 1.6, "kinetic_energy_and_motion": "Er 92%"}, {"frequency_cm-1": 129, "symmetry": "Au", "allowed_in": "neither Raman nor infrared", "gruneisen_parameter": 2.5, "slope_cm-1_per_GPa": 2.6, "kinetic_energy_and_motion": "Cu 100%"}, {"frequency_cm-1": 129, "symmetry": "B1g", "allowed_in": "Raman", "gruneisen_parameter": 2.5, "slope_cm-1_per_GPa": 2.7, "kinetic_energy_and_motion": "Cu 100%"}, {"frequency_cm-1": 132, "symmetry": "B2g", "allowed_in": "Raman", "gruneisen_parameter": 1.8, "slope_cm-1_per_GPa": 1.9, "kinetic_energy_and_motion": "Er 84%"}, {"frequency_cm-1": 146, "symmetry": "B3u", "allowed_in": "infrared", "gruneisen_parameter": 1.8, "slope_cm-1_per_GPa": 2.2, "kinetic_energy_and_motion": "Er 52%, Cu 44%"}, {"frequency_cm-1": 146, "symmetry": "B1u", "allowed_in": "infrared", "gruneisen_parameter": 2.0, "slope_cm-1_per_GPa": 2.5, "kinetic_energy_and_motion": "Cu 62%, Er 38%"}, {"frequency_cm-1": 147, "symmetry": "B3g", "allowed_in": "Raman", "gruneisen_parameter": 2.1, "slope_cm-1_per_GPa": 2.5, "kinetic_energy_and_motion": "Cu 91%"}, {"frequency_cm-1": 148, "symmetry": "Ag", "allowed_in": "Raman", "gruneisen_parameter": 1.8, "slope_cm-1_per_GPa": 2.3, "kinetic_energy_and_motion": "Cu 48%, Er 48%"}, {"frequency_cm-1": 153, "symmetry": "B2u", "allowed_in": "infrared", "gruneisen_parameter": 2.3, "slope_cm-1_per_GPa": 3.0, "kinetic_energy_and_motion": "Cu 64%, Er 21%, Si 16%"}, {"frequency_cm-1": 215, "symmetry": "Ag", "allowed_in": "Raman", "gruneisen_parameter": 1.72, "slope_cm-1_per_GPa": 3.1, "kinetic_energy_and_motion": "Cu 92%"}, {"frequency_cm-1": 217, "symmetry": "B1u", "allowed_in": "infrared", "gruneisen_parameter": 1.9, "slope_cm-1_per_GPa": 3.4, "kinetic_energy_and_motion": "Cu 90%"}, {"frequency_cm-1": 220, "symmetry": "B2u", "allowed_in": "infrared", "gruneisen_parameter": 2.64, "slope_cm-1_per_GPa": 4.8, "kinetic_energy_and_motion": "Si 75%, Cu 24%; stretches Cu–Si"}, {"frequency_cm-1": 263, "symmetry": "B3g", "allowed_in": "Raman", "gruneisen_parameter": 2.01, "slope_cm-1_per_GPa": 4.4, "kinetic_energy_and_motion": "Si 89%; stretches Cu–Si"}, {"frequency_cm-1": 271, "symmetry": "B1g", "allowed_in": "Raman", "gruneisen_parameter": 1.49, "slope_cm-1_per_GPa": 3.4, "kinetic_energy_and_motion": "Si 100%"}, {"frequency_cm-1": 277, "symmetry": "B2u", "allowed_in": "infrared", "gruneisen_parameter": 1.42, "slope_cm-1_per_GPa": 3.3, "kinetic_energy_and_motion": "Si 87%"}, {"frequency_cm-1": 282, "symmetry": "B3u", "allowed_in": "infrared", "gruneisen_parameter": 1.72, "slope_cm-1_per_GPa": 4.1, "kinetic_energy_and_motion": "Si 90%"}, {"frequency_cm-1": 290, "symmetry": "B1u", "allowed_in": "infrared", "gruneisen_parameter": 1.78, "slope_cm-1_per_GPa": 4.3, "kinetic_energy_and_motion": "Si 85%; stretches Cu–Si"}, {"frequency_cm-1": 304, "symmetry": "Ag", "allowed_in": "Raman", "gruneisen_parameter": 1.53, "slope_cm-1_per_GPa": 3.9, "kinetic_energy_and_motion": "Si 91%; stretches Cu–Si"}, {"frequency_cm-1": 321, "symmetry": "B1u", "allowed_in": "infrared", "gruneisen_parameter": 1.63, "slope_cm-1_per_GPa": 4.4, "kinetic_energy_and_motion": "Si 95%; stretches Cu–Si"}, {"frequency_cm-1": 323, "symmetry": "B3u", "allowed_in": "infrared", "gruneisen_parameter": 1.85, "slope_cm-1_per_GPa": 5.0, "kinetic_energy_and_motion": "Si 89%; stretches Cu–Si"}, {"frequency_cm-1": 331, "symmetry": "B3g", "allowed_in": "Raman", "gruneisen_parameter": 1.59, "slope_cm-1_per_GPa": 4.4, "kinetic_energy_and_motion": "Si 94%; stretches Cu–Si"}, {"frequency_cm-1": 341, "symmetry": "B2g", "allowed_in": "Raman", "gruneisen_parameter": 1.75, "slope_cm-1_per_GPa": 5.0, "kinetic_energy_and_motion": "Si 90%; stretches Cu–Si"}, {"frequency_cm-1": 408, "symmetry": "Ag", "allowed_in": "Raman", "gruneisen_parameter": 1.28, "slope_cm-1_per_GPa": 4.3, "kinetic_energy_and_motion": "Si 99%; stretches Si–Si"}], "bulk_modulus_GPa": 120, "percent_change_of_axes_for_1_percent_of_volume": {"a": 0.31, "b": 0.35, "c": 0.33}}, "structure": {"cell": {"a": 4.085, "b": 6.479, "c": 13.521}, "sites": [["Er", "2a", 0, 0, 0], ["Er", "4j", 0.5, 0, 0.3703], ["Cu", "8l", 0, 0.3091, 0.3307], ["Si", "4h", 0, 0.1853, 0.5], ["Si", "4i", 0, 0, 0.2161]], "relaxed_in": "r²SCAN", "starting_structure": "a calculated one from the Materials Project"}, "ground_state": {"method": "r²SCAN", "program": "our DFT code", "energy_above_hull_meV_per_atom": 0, "magnetic_order_without_4f_moments": "none"}, "notes_on_the_results": {"notes": ["If it's really a metal, free electrons largely hide the infrared lines.", "A separate calculation of its harmonic spectrum, by frozen waves, found no imaginary mode at its own wavevectors."]}, "run_times": {"this_property": ["Our DFT code, r²SCAN relaxation in a fixed cell, 6 runs (11 atoms, 480 k-points): from 12 s (2 steps) to 36 s (3 steps) on 16 vCPUs (Intel Xeon), summing to 2.1 min.", "Our DFT code, r²SCAN DFPT Γ-point phonons with their ground state, 3 runs (11 atoms, 480 k-points): 25 to 53 min each on 16 vCPUs (Intel Xeon), summing to 1.8 h.", "Together these used 29 vCPU-hours."]}}